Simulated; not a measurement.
{"formula": "CuCdCr4O8", "space_group": "I-4m2", "property": "relaxed structure and formation energy", "method": {"name": "r²SCAN+U (U = 3 eV on Cu and 1 eV on Cr)", "program": "dft", "known_error": "On oxides, oxysalts and halides of mono- and divalent Cu in our tests, each left out of the fit of its elements' energies, it missed measured formation enthalpies by 0.02 eV per atom on average. Its competing phases and elements may have used any of our builds. Put on one zero, their energies agreed within 0.13 meV per atom in nine of ten, but about one magnetic run in fifty ended in another state."}, "notes": ["A learned potential took the relaxation's first steps, and DFT finished it. No distortion of lower symmetry was looked for, except any that an order of spins or orbitals brings, so the crystal may be unstable against one.", "The hull is built from a list of measured and predicted phases of these elements, in the same method. Most of those were relaxed by a learned potential and then loosely by DFT, which in a few left the potential's cell as it was.", "The energies of the metals with a U, and of O₂, F₂ and Cl₂, each have a shift that is fitted to measured formation enthalpies.", "A label such as O1 counts that element's sites, in the structure's order.", "The formation energy is relative to Cu's fitted energy, hcp Cd, Cr's fitted energy and O₂'s fitted energy.", "Our list of phases has no other structure of this formula, so none was compared.", "Its gap is called direct or indirect in the zone of the magnetic cell, which is twice as large as the crystal's primitive cell and folds its bands.", "In our tests on ten oxides and oxychlorides of divalent Cu, the gap in r²SCAN with a U missed measured ones by 0.4 eV on average, and was from 1.0 too narrow to 0.4 too wide.", "r²SCAN+U can choose the wrong magnetic order, or give one to a crystal that really has none.", "With a U, an order of the d orbitals can distort a crystal far more than it really does."], "caution": "Some of these results are doubtful; see the notes after them.", "structure": {"cell": {"a": 6.083, "c": 8.19}, "sites": [["Cu", "2a", 0, 0, 0], ["Cd", "2c", 0, 0.5, 0.25], ["Cr", "8i", 0.2512, 0, 0.3745], ["O", "8i", 0.2074, 0, 0.6121], ["O", "8i", 0.2825, 0, 0.1267]], "relaxed_in": "r²SCAN+U (U = 3 eV on Cu and 1 eV on Cr)", "before_relaxation": {"source": "a calculated one from the Alexandria database", "space_group": "F-43m", "cell": {"a": 8.624}, "sites": [["Cu", "4a", 0, 0, 0], ["Cd", "4c", 0.25, 0.25, 0.25], ["Cr", "16e", 0.6252, 0.6252, 0.6252], ["O", "16e", 0.3934, 0.3934, 0.3934], ["O", "16e", 0.8621, 0.8621, 0.8621]]}}, "values": {"formation_energy_eV_per_atom": -2.007, "energy_above_hull_meV_per_atom": 16, "band_gap_eV": 0.66, "gap_is_direct": false, "least_direct_gap_eV": 0.76, "density_g_per_cm3": 5.61, "volume_Å3_per_atom": 10.82, "magnetic_order": "antiferromagnetic", "kind_of_order_is_decided_in_this_method": true, "net_moment_μB_per_formula_unit": 0.0, "dimensions_of_bonding": 3, "is_polar": false, "nearest_neighbours_Å": {"Cr–O": 1.96, "Cu–O": 2.01, "Cd–O": 2.11}, "neighbours": {"Cu": "4 O at 2.01 Å [CuO₄ tetrahedron, angles 106 to 118°]", "Cd": "4 O at 2.11 Å [CdO₄ tetrahedron, angles 107 to 115°]", "Cr": "6 O at 1.96 to 2.04 Å [CrO₆ octahedron, angles 79 to 99°]", "O1": "3 Cr (1 at 1.96 and 2 at 1.98 Å) and 1 Cd at 2.11 Å", "O2": "1 Cu at 2.01 Å and 3 Cr (2 at 2.01 and 1 at 2.04 Å)"}, "shortest_distances_of_other_pairs_Å": {"Cr–Cr": 2.96, "Cu–Cr": 3.43, "Cd–Cr": 3.43, "Cu–Cd": 3.67}, "lowest_mixture_of_other_formulas": [{"formula": "CdCr2O4", "space_group": "Fd-3m", "share_of_atoms": 0.5, "formation_energy_eV_per_atom": -2.118, "structure_is_from": "the Materials Project"}, {"formula": "Cr2O3", "space_group": "R-3c", "share_of_atoms": 0.357, "formation_energy_eV_per_atom": -2.375, "structure_is_from": "the Materials Project"}, {"formula": "CuO", "space_group": "C2/c", "share_of_atoms": 0.143, "formation_energy_eV_per_atom": -0.813, "structure_is_from": "the Materials Project"}], "energy_above_that_mixture_meV_per_atom": 16}, "notes_on_the_results": {"notes": ["The crystal's relaxation began in space group F-43m with 14 atoms in the primitive cell, and didn't keep that symmetry.", "Through its 4 O, Cu shares corners with 12 Cr. Through its 4 O, Cd shares corners with 12 Cr. Through its 6 O, Cr shares edges with 6 Cr, and corners with 3 Cu and 3 Cd.", "Occupations of the d shells' natural orbitals, out of 1 for each spin, with U = 1 eV on Cr and 3 eV on Cu: Cu, majority 1.00 × 2, 0.99 × 3 and minority 1.00 × 2, 0.99 × 2, 0.38; Cr, majority 0.98, 0.97 × 2, 0.32, 0.31 and minority 0.24 × 2, 0.09 × 2, 0.08.", "The electrons with a U may settle in several states, and this is the lowest that a search found in this cell. The orbitals with a U have less symmetry than the starting structure, and the atoms were free to follow."]}, "run_times": {"relaxation_and_ground_state": ["The learned potential PET-OMat, first guess at the structure, which DFT may not use (14 atoms): 9 s on 4 vCPUs (AMD EPYC).", "r²SCAN+U single point, 2 runs (14 atoms, 4×4×4 k-mesh, spin-polarised): 14 to 47 s each on 4 vCPUs.", "r²SCAN+U search for the lowest filling of the orbitals, 3 runs (spin-polarised, light settings): from 51 s to 3.0 min (both of those: 14 atoms, 16 k-points) on 4 vCPUs, summing to 4.9 min.", "r²SCAN+U single point, 21 runs: from 10 s (14 atoms, 4×4×4 k-mesh, spin-polarised) to 77 s (28 atoms, 36 k-points, spin-polarised, light settings) on 4 vCPUs, summing to 12 min.", "r²SCAN+U single point, 14 runs (spin-polarised): from 16 s (14 atoms, 360 k-points) to 40 s (28 atoms, 48 k-points, light settings) on 16 vCPUs (Intel Xeon), summing to 5.8 min.", "r²SCAN+U relaxation, 6 runs (spin-polarised): from 19 s (14 atoms, 5×5×5 k-mesh, 6 steps) to 72 s (28 atoms, 72 k-points, 9 steps) on 16 vCPUs (Intel Xeon), summing to 4.7 min.", "r²SCAN+U single point with band energies, 2 runs (28 atoms, 144 k-points, spin-polarised): 49 s (bands at 29 k-points) and 2.0 min (bands at 108 k-points) on 16 vCPUs (Intel Xeon).", "Together these used 4.8 vCPU-hours."]}}